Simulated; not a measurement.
{"formula": "Ca3FeN3", "space_group": "P6_3/m", "property": "band gap", "method": {"name": "HSE06, without phonons or spin–orbit coupling", "program": "dft", "known_error": "In our tests HSE06 left no gap in two magnets that are measured to have one of about 1 eV or more."}, "notes": ["The calculation keeps the crystal's symmetry, so it could miss a gap that needs orbitals or charges to order, or atoms to pair.", "The remaining notes are on the crystal's structure and ground state.", "r²SCAN can give a metal moments that are too large, or that the real one lacks, and can choose the wrong order."], "caution": "The crystal's structure or ground state is in some doubt; see the notes after the results.", "values": {"band_gap_eV": 0.0}, "structure": {"cell": {"a": 7.166, "c": 4.963}, "sites": [["Ca", "6h", 0.3597, 0.0844, 0.25], ["Fe", "2c", "1/3", "2/3", 0.25], ["N", "6h", 0.1045, 0.6969, 0.25]], "relaxed_in": "r²SCAN", "starting_structure": "a calculated one from the Materials Project"}, "ground_state": {"method": "r²SCAN", "program": "dft", "energy_above_hull_meV_per_atom": 0, "band_gap_eV": 0.0, "magnetic_order": "antiferromagnetic"}, "notes_on_the_results": {"notes": ["The valence and conduction bands overlap, by at least 0.21 eV.", "The remaining notes are on the crystal's structure and ground state.", "The Fe ions lie on a symmetry axis and, by a rough count from the net moment, may have their d level partly filled. Uniform strains that split it led to no clearly lower state, but no run started from a Jahn–Teller distortion that alternates from ion to ion. So r²SCAN could have missed a gap that needs such a distortion, or an order of the orbitals or charges.", "The ground state's bands, in r²SCAN, touch or overlap only slightly, and that functional can close a real gap."]}, "run_times": {"this_property": ["HSE06 single point with band energies (14 atoms, 96 k-points, bands at 5 k-points, spin-polarised): 2.8 min on 16 vCPUs (AMD EPYC).", "HSE06 single point with band energies (14 atoms, 96 k-points, bands at 5 k-points, spin-polarised): 2.5 min on 32 vCPUs (AMD EPYC).", "PBEsol+U single point, 4 runs (14 atoms, 12 k-points, spin-polarised): 5 to 13 s each on 4 vCPUs (AMD EPYC), summing to 33 s.", "PBEsol+U search for the lowest filling of the orbitals (14 atoms, 12 k-points, spin-polarised, light settings): 6 s on 4 vCPUs (AMD EPYC).", "Together these used 2.1 vCPU-hours."]}}